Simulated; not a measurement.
{"step": "Mo(CH2CHCH2)Cp(CO)2* + H* → Mo(CH2CHCH2)(CO)2* + CpH*", "abbreviations": {"CpH": "cyclopentadiene, C5H6", "Cp": "cyclopentadienyl, C5H5"}, "face": "Mo(110)", "about": "Part of a network of reactions for the thermal atomic layer deposition of Mo on itself. The slab was cut from the crystal at rev-vdW-DF2's lattice (a = 3.149 Å), and is 6.7 Å thick, with its lowest 50% of atoms held. In rev-vdW-DF2's tests of this slab with Cl, CO and an adatom, a finer k-mesh than the energies' moved an energy of adsorption by up to 0.03 eV (1.5%), a wider cell (where the site was the same) by 0.02 eV (0.8%), and more held layers by 0.02 eV (0.9%), where the percentages are of those energies' mean size. ", "method": "Plane-wave PAW DFT in our DFT code. rev-vdW-DF2 made the structures and vibrations, from starts that learned potentials proposed, and r²SCAN+rVV10, optB88-vdW and RPBE are single points on those structures. optB88-vdW is close kin to rev-vdW-DF2, so their agreement shows little, and RPBE has no dispersion, so it binds large fragments too weakly. A star marks what is adsorbed. Each fragment is alone in its cell on a clean face, where a film that grows is crowded and rough. Energies are electronic, with no zero-point energy unless they say so. The slab is Mo100, with its lowest 50 atoms held, in a cell of 1.75 nm² by 25 Å, with a dipole correction. Its k-mesh is 2×2 shifted for structures and 3×3 for energies, which are extrapolated from a Gaussian smearing of 0.2 eV. Each energy had a search for lower electronic states. rev-vdW-DF2's also tested for a magnet, and the other methods have spin only where it found one. Wavenumbers are with the slab held still, so by the reduced mass the stretch of a bond to one of its atoms is too low, by up to about half where that atom is much the lighter. Reactants and products are each at their lowest found, and apart, from runs that aren't among those timed here. For a metal complex that any cycle doses, a whole silane, H2, O2, O3 and N2O, that is only among the forms in which it lands from the gas. Atoms count as bonded within 1.22 times the sum of their covalent radii plus 0.1 Å, and hollows of different stacking aren't told apart.", "search": "The learned potential PET-MAD began 64 scans, and refined the lowest. Another learned potential climbed from 32 copies of the lowest tops. DFT tried 2 of the lowest paths, and a lower one may exist. Moves between sites and conformers are taken to be faster than the step. One calculator jumped between all these structures, which is the likely cause of any warning on its trajectory's energy.", "known_errors": ["Against 15 barriers of small molecules on Ru, Rh, Ir and NiAl, derived from measurements (three are those of functionals that match molecular beams, one of them RPBE), the mean absolute error was 0.41 eV (46% of the mean size) in rev-vdW-DF2, 0.50 (55%) in r²SCAN+rVV10, 0.35 (39%) in optB88-vdW and 0.16 (18%) in RPBE. On average rev-vdW-DF2 put the 7 from the gas 0.56 eV (77%) too low, the 5 splittings on the surface 0.29 eV (31%) too low and the 3 recombinations 0.28 eV (22%) too high. In rev-vdW-DF2, 29 differences between them of over 0.2 eV (0.87 on average) were 58% off, and 86% had the right sign. So rev-vdW-DF2 missed our pass mark (0.2 eV and 25%, with differences under 50% off and 85% right in sign). RPBE met it. Trends between faces are barely tested. No measured case had a halogen, a precursor or a large ligand, or was on Mo or a silicide.", "In all 26 whole reactions that were checked against tabulated enthalpies (of metal halides, carbonyls and RuO₄), all four methods put the way from the gaseous precursor to the film too far uphill, by a mean 1.6 to 1.9 eV a molecule (47% to 57% of the mean size). Their spread doesn't show this error, and how it's shared among the steps is unknown.", "A random 162 steps were searched again on PET-MAD alone, about three times as hard and from another seed. In rev-vdW-DF2 its top was over 0.1 eV lower (about 14% of a typical barrier) in 24, and that much higher in 11. Only 10 of the lower ones were converged saddles that lead to the products, and those were at most 0.5 eV lower.", "As a test of the program alone, VASP made r²SCAN+rVV10 single points on the same structures for 1099 steps of smaller fragments without spin. Its barriers differed from our DFT code's by a mean 0.004 eV (0.6% of their mean size), and by at most 0.03."], "outcome": "On the lowest proposed path DFT couldn't converge this step's saddle, so the barrier is only an estimate, which may be too high or too low. The top is no stationary point: DFT relaxed it with its reacting coordinates held where PET-MAD's path was highest, and with springs on any other bond within the adsorbate that was about to part. Its distances from the slab were held too, as a first relaxation slid away from that point or was otherwise unsound. ", "reaction_energy_eV": {"rev-vdW-DF2": 0.12, "r²SCAN+rVV10": 0.07, "optB88-vdW": 0.17, "RPBE": 0.21, "range": "0.14 eV, 98% of their mean size (0.10 eV without RPBE)", "signs": "agree"}, "in_rev-vdW-DF2": {"apart": {"Mo(CH2CHCH2)Cp(CO)2*": "Mo to 4 Mo; C to 3 Mo (×3); H to 1 Mo; C to 1 Mo; C to 2 Mo; O to 1 Mo; O to 2 Mo", "H*": "H to 3 Mo", "Mo(CH2CHCH2)(CO)2*": "Mo to 4 Mo; C to 3 Mo (×3); H to 1 Mo (×2); C to 1 Mo; O to 1 Mo; O to 2 Mo", "CpH*": "C to 1 Mo (×2); C to 2 Mo (×2)"}, "at_the_top": {"bonds_to_the_slab_Å": {"Mo1–Mo(s)": [2.52, 2.66, 2.98, 3.0], "C2–Mo(s)": [2.33, 2.36, 2.37], "H3–Mo(s)": [2.06], "C5–Mo(s)": [2.18], "C7–Mo(s)": [2.37, 2.4], "H8–Mo(s)": [2.14], "C12–Mo(s)": [2.68], "H13–Mo(s)": [2.13], "C20–Mo(s)": [2.14, 2.23, 2.34], "O21–Mo(s)": [2.14, 2.37], "C22–Mo(s)": [2.13, 2.21, 2.38], "O23–Mo(s)": [2.16, 2.29]}, "own_bonds_Å": {"C2–H3": 1.16, "Mo1–C5": 2.48, "C2–C5": 1.49, "C5–C7": 1.46, "C7–H8": 1.14, "C10–C12": 1.38, "C12–C14": 1.52, "C14–C16": 1.5, "C10–C18": 1.45, "C16–C18": 1.36, "Mo1–C20": 2.1, "C20–O21": 1.38, "Mo1–C22": 2.09, "C22–O23": 1.39}, "bader_charge_e": -3.1, "bader_charges_e": {"Mo1": 0.78, "C2": -0.43, "C5": -0.29, "C7": -0.36, "C10": -0.06, "C12": -0.16, "C14": 0.0, "C16": -0.06, "C18": -0.04, "C20": -0.32, "O21": -1.05, "C22": -0.36, "O23": -1.06}, "work_function_eV": {"clean": 4.84, "with_it": 4.02}, "d_band_centre_of_the_bonded_atoms_when_clean_eV": -0.2, "largest_move_of_a_slab_atom_Å": 0.29, "wavenumbers_cm-1": "37i 49 61 99 110 118 131 153 159 175 192 194 227 269 272 317 329 333 339 349 369 404 408 444 460 475 503 525 634 661 664 682 731 774 800 830 878 901 920 922 939 955 961 968 984 1009 1054 1069 1081 1097 1116 1120 1216 1236 1250 1302 1334 1337 1350 1434 1530 2371 2492 2648 2832 2846 2902 2971 3030 3073 3102 3129"}}, "notes": ["Whatever has over nine atoms other than H is in a wider cell than the rest. Each energy is taken against its own cell's clean slab."], "run_times": ["a search for a fragment's poses with the learned potential PET-MAD (123 atoms): 1,533 s on 16 vCPUs (AMD EPYC).", "a search for a step's saddles with the learned potential PET-MAD (124 atoms): 5,429 s on 16 vCPUs (AMD EPYC).", "rev-vdW-DF2 search for a saddle and its ends in our DFT code, with the learned potential PET-MAD choosing the steps (124 atoms): 10,407 s on 16 vCPUs (AMD EPYC).", "rev-vdW-DF2 relaxation of a slab in our DFT code (100 atoms): 112 s on 16 vCPUs (AMD EPYC).", "rev-vdW-DF2 single point on a slab in our DFT code, with a search for lower electronic states, 3 runs (100 to 124 atoms): 64 to 1,064 s each on 16 vCPUs (AMD EPYC).", "r²SCAN+rVV10 single point on a slab in our DFT code, with a search for lower electronic states, 2 runs (100 to 124 atoms): 253 to 485 s each on 16 vCPUs (AMD EPYC).", "optB88-vdW single point on a slab in our DFT code, with a search for lower electronic states, 2 runs (100 to 124 atoms): 78 to 196 s each on 16 vCPUs (AMD EPYC).", "RPBE single point on a slab in our DFT code, with a search for lower electronic states, 2 runs (100 to 124 atoms): 63 to 143 s each on 16 vCPUs (AMD EPYC).", "searches for saddles and their ends with a learned potential, and not DFT (124 atoms): 36 s on one shared H100.", "rev-vdW-DF2 relaxation of a held top in our DFT code, with the learned potential PET-MAD choosing the steps (124 atoms): 282 s on 16 vCPUs (AMD EPYC).", "rev-vdW-DF2 force constants of an adsorbate by finite differences in our DFT code, 4 runs (124 atoms): 1,818 to 2,124 s each on 16 vCPUs (AMD EPYC)."]}